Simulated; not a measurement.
{"formula": "AcRhTcO6", "space_group": "P312", "property": "magnetic ground state among collinear orders", "method": {"name": "r²SCAN", "program": "dft", "known_error": "On insulators without a U in our tests, it told rightly whether a magnet has a net moment or is an antiferromagnet in 124 of 135, missed measured ordered moments by 0.4 μB on average, and gave an order to 9 of 22 that really have none."}, "notes": ["The moments are spins alone, and a site's is that within a sphere whose radius is about 0.4 of its atom's shortest bond. That holds only a third to three quarters of a 4d or 5d ion's spin.", "The values with spin–orbit coupling rest on a further run, with no atom moved and the spins started along c. All the others leave it out."], "caution": "Some of these results are doubtful; see the notes after them.", "values": {"magnetic_order": "antiferromagnetic", "kind_of_order_is_decided_in_this_method": true, "net_moment_μB_per_formula_unit": 0.0, "site_moments_μB": {"Rh": [0.13, -0.13], "Tc": [0.73, -0.73]}, "with_spin_orbit": {"sizes_of_spin_moments_μB": {"Tc": 0.72}}, "without_it_on_the_same_k_points": {"sizes_of_spin_moments_μB": {"Tc": 0.73}}, "list_of_orders": [{"order": "the ground state's order (spins opposed in all of the Tc–Tc pairs at 5.21 Å and none at 5.27 Å)", "energy_meV_per_magnetic_atom": -3.2}, {"order": "parallel spins", "energy_meV_per_magnetic_atom": 0}, {"order": "spins opposed in all of the Tc–Tc pairs at 5.21 Å and 2/3 at 5.27 Å", "energy_meV_per_magnetic_atom": 4.0}, {"order": "spins opposed in half of the Tc–Tc pairs at 5.21 Å and 2/3 at 5.27 Å", "energy_meV_per_magnetic_atom": 5.6}]}, "structure": {"cell": {"a": 5.273, "c": 5.214}, "sites": [["Rh", "1a", 0, 0, 0], ["Ac", "1d", "1/3", "2/3", 0.5], ["Tc", "1e", "2/3", "1/3", 0], ["O", "6l", 0.3428, 0.0546, 0.7938]], "relaxed_in": "r²SCAN", "starting_structure": "a calculated one from the Alexandria database"}, "ground_state": {"method": "r²SCAN", "program": "dft", "energy_above_hull_meV_per_atom": 43}, "notes_on_the_results": {"notes": ["By their coarse meshes of k-points, the list's energies can be several meV off.", "Spins are opposed in all of the Tc–Tc pairs at 5.21 Å and in none at 5.27 Å. The spins form alternating (001) layers, 5.2 Å apart.", "This is the lowest state found from six collinear starts. The list's distances and energies, per Tc, are from rougher runs with fewer k-points, on the structure relaxed from parallel spins. With the full k-points, and relaxed only where that promised a gain, this state lies 3.2 meV per Tc below parallel spins. Relaxing this order promised next to no gain, so its structure is the one to which the parallel start relaxed. The list leaves out further states, from +7.5 up.", "Without a U, the gap in r²SCAN of a compound with moments on an open d shell can be several times too narrow."]}}